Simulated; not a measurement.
{"series": "exchange with a surface group, as the site's atoms change (reaction: Ge₂H₆(g) + H* → GeH₃* + GeH₄(g); crystal: Ge; face: (001)-2×1; cover of the other sites: H)", "what_changes": "the site's atoms", "about": "These values are gathered from the members' own records, and the series may have further members that aren't given here. A pair of members is compared in the methods that have both. The methods disagree on it if two put it in opposite orders, each by more than any stated margin, and it's otherwise too close to tell if one is within that margin. Signs are counted likewise. A percentage is null where the mean size is within the margin. Agreement between methods doesn't show that they're right.", "quantities": [{"quantity": "the barrier from the lowest earlier minimum on the surface to the saddle, in eV", "methods_and_checks": ["Plane-wave PAW DFT on slabs in the DFT code, with no zero-point terms. A learned potential proposed the structures, r²SCAN+rVV10 converged them, and any other method is a single point on those. This sort of step hasn't been checked against measurements. Where 17 of our saddles' energies from the gas were set against experiments, mostly for small molecules on silicon and metals, r²SCAN+rVV10 was off by 0.38 eV on average (70% of their mean size), and too low in 16. On the same structures the error was 0.30 eV (55%) in rev-vdW-DF2, 0.28 eV (51%) in RPBE. RPBE has no dispersion term, so can put a state that dispersion binds, as it does a large adsorbed molecule, far too high. The methods' agreement is therefore also counted without it. A value “on a cluster” is a hybrid's on the slab, corrected to the named method on a cluster that is cut from it, and so isn't independent of that hybrid's."], "members": [{"member": "at a surface Ge atom", "r²SCAN+rVV10": 1.63, "CCSD(T) on a cluster": 1.84, "HSE06-D3(BJ)": 1.7, "rev-vdW-DF2": 1.43, "RPBE": 1.23, "ωB97M-V": 1.84}, {"member": "at a surface Sn atom next to Ge", "note": "Its own record lists a doubt.", "r²SCAN+rVV10": 1.61, "CCSD(T) on a cluster": 1.8, "HSE06-D3(BJ)": 1.69, "rev-vdW-DF2": 1.42, "RPBE": 1.24, "ωB97M-V": 1.79}], "agreement": {"margin": 0.03, "all methods but CCSD(T) on a cluster and RPBE": {"on_each_member's_sign": {"agree": 2, "disagree": 0}, "on_each_pair's_order": {"agree": 0, "disagree": 0, "too_close_to_tell": 1}}, "all methods": {"on_each_member's_sign": {"agree": 2, "disagree": 0}, "on_each_pair's_order": {"agree": 0, "disagree": 0, "too_close_to_tell": 1}}, "HSE06-D3(BJ) against r²SCAN+rVV10": {"on_each_member's_sign": {"agree": 2, "disagree": 0}, "on_each_pair's_order": {"agree": 0, "disagree": 0, "too_close_to_tell": 1}, "mean_difference": 0.075, "mean_absolute_difference_as_percent_of_the_mean_size": 4.6, "mean_absolute_difference_in_changes_between_members_as_percent_of_their_mean_size": null}, "rev-vdW-DF2 against r²SCAN+rVV10": {"on_each_member's_sign": {"agree": 2, "disagree": 0}, "on_each_pair's_order": {"agree": 0, "disagree": 0, "too_close_to_tell": 1}, "mean_difference": -0.195, "mean_absolute_difference_as_percent_of_the_mean_size": 12.0, "mean_absolute_difference_in_changes_between_members_as_percent_of_their_mean_size": null}, "ωB97M-V against r²SCAN+rVV10": {"on_each_member's_sign": {"agree": 2, "disagree": 0}, "on_each_pair's_order": {"agree": 0, "disagree": 0, "too_close_to_tell": 1}, "mean_difference": 0.195, "mean_absolute_difference_as_percent_of_the_mean_size": 12.0, "mean_absolute_difference_in_changes_between_members_as_percent_of_their_mean_size": null}, "CCSD(T) on a cluster against r²SCAN+rVV10": {"on_each_member's_sign": {"agree": 2, "disagree": 0}, "on_each_pair's_order": {"agree": 0, "disagree": 0, "too_close_to_tell": 1}, "mean_difference": 0.2, "mean_absolute_difference_as_percent_of_the_mean_size": 12.3, "mean_absolute_difference_in_changes_between_members_as_percent_of_their_mean_size": null}, "RPBE against r²SCAN+rVV10": {"on_each_member's_sign": {"agree": 2, "disagree": 0}, "on_each_pair's_order": {"agree": 0, "disagree": 0, "too_close_to_tell": 1}, "mean_difference": -0.385, "mean_absolute_difference_as_percent_of_the_mean_size": 23.8, "mean_absolute_difference_in_changes_between_members_as_percent_of_their_mean_size": null}}}, {"quantity": "the largest rise on the whole way from the reactants to the products, any desorption included, in eV", "methods_and_checks": ["Plane-wave PAW DFT on slabs in the DFT code, with no zero-point terms. A learned potential proposed the structures, r²SCAN+rVV10 converged them, and any other method is a single point on those. This sort of step hasn't been checked against measurements. Where 17 of our saddles' energies from the gas were set against experiments, mostly for small molecules on silicon and metals, r²SCAN+rVV10 was off by 0.38 eV on average (70% of their mean size), and too low in 16. On the same structures the error was 0.30 eV (55%) in rev-vdW-DF2, 0.28 eV (51%) in RPBE. RPBE has no dispersion term, so can put a state that dispersion binds, as it does a large adsorbed molecule, far too high. The methods' agreement is therefore also counted without it. A value “on a cluster” is a hybrid's on the slab, corrected to the named method on a cluster that is cut from it, and so isn't independent of that hybrid's."], "members": [{"member": "at a surface Ge atom", "r²SCAN+rVV10": 1.63, "CCSD(T) on a cluster": 1.84, "HSE06-D3(BJ)": 1.7, "rev-vdW-DF2": 1.43, "RPBE": 1.61, "ωB97M-V": 1.84}, {"member": "at a surface Sn atom next to Ge", "note": "Its own record lists a doubt.", "r²SCAN+rVV10": 1.61, "CCSD(T) on a cluster": 1.8, "HSE06-D3(BJ)": 1.69, "rev-vdW-DF2": 1.42, "RPBE": 1.58, "ωB97M-V": 1.79}], "agreement": {"margin": 0.03, "all methods but CCSD(T) on a cluster and RPBE": {"on_each_member's_sign": {"agree": 2, "disagree": 0}, "on_each_pair's_order": {"agree": 0, "disagree": 0, "too_close_to_tell": 1}}, "all methods": {"on_each_member's_sign": {"agree": 2, "disagree": 0}, "on_each_pair's_order": {"agree": 0, "disagree": 0, "too_close_to_tell": 1}}, "HSE06-D3(BJ) against r²SCAN+rVV10": {"on_each_member's_sign": {"agree": 2, "disagree": 0}, "on_each_pair's_order": {"agree": 0, "disagree": 0, "too_close_to_tell": 1}, "mean_difference": 0.075, "mean_absolute_difference_as_percent_of_the_mean_size": 4.6, "mean_absolute_difference_in_changes_between_members_as_percent_of_their_mean_size": null}, "rev-vdW-DF2 against r²SCAN+rVV10": {"on_each_member's_sign": {"agree": 2, "disagree": 0}, "on_each_pair's_order": {"agree": 0, "disagree": 0, "too_close_to_tell": 1}, "mean_difference": -0.195, "mean_absolute_difference_as_percent_of_the_mean_size": 12.0, "mean_absolute_difference_in_changes_between_members_as_percent_of_their_mean_size": null}, "ωB97M-V against r²SCAN+rVV10": {"on_each_member's_sign": {"agree": 2, "disagree": 0}, "on_each_pair's_order": {"agree": 0, "disagree": 0, "too_close_to_tell": 1}, "mean_difference": 0.195, "mean_absolute_difference_as_percent_of_the_mean_size": 12.0, "mean_absolute_difference_in_changes_between_members_as_percent_of_their_mean_size": null}, "CCSD(T) on a cluster against r²SCAN+rVV10": {"on_each_member's_sign": {"agree": 2, "disagree": 0}, "on_each_pair's_order": {"agree": 0, "disagree": 0, "too_close_to_tell": 1}, "mean_difference": 0.2, "mean_absolute_difference_as_percent_of_the_mean_size": 12.3, "mean_absolute_difference_in_changes_between_members_as_percent_of_their_mean_size": null}, "RPBE against r²SCAN+rVV10": {"on_each_member's_sign": {"agree": 2, "disagree": 0}, "on_each_pair's_order": {"agree": 0, "disagree": 0, "too_close_to_tell": 1}, "mean_difference": -0.025, "mean_absolute_difference_as_percent_of_the_mean_size": 1.5, "mean_absolute_difference_in_changes_between_members_as_percent_of_their_mean_size": null}}}, {"quantity": "the saddle's energy from the gas, in eV", "methods_and_checks": ["Plane-wave PAW DFT on slabs in the DFT code, with no zero-point terms. A learned potential proposed the structures, r²SCAN+rVV10 converged them, and any other method is a single point on those. This sort of step hasn't been checked against measurements. Where 17 of our saddles' energies from the gas were set against experiments, mostly for small molecules on silicon and metals, r²SCAN+rVV10 was off by 0.38 eV on average (70% of their mean size), and too low in 16. On the same structures the error was 0.30 eV (55%) in rev-vdW-DF2, 0.28 eV (51%) in RPBE. RPBE has no dispersion term, so can put a state that dispersion binds, as it does a large adsorbed molecule, far too high. The methods' agreement is therefore also counted without it. A value “on a cluster” is a hybrid's on the slab, corrected to the named method on a cluster that is cut from it, and so isn't independent of that hybrid's."], "members": [{"member": "at a surface Ge atom", "r²SCAN+rVV10": 1.25, "CCSD(T) on a cluster": 1.32, "HSE06-D3(BJ)": 1.13, "rev-vdW-DF2": 1.1, "RPBE": 1.61, "ωB97M-V": 1.32}, {"member": "at a surface Sn atom next to Ge", "note": "Its own record lists a doubt.", "r²SCAN+rVV10": 1.26, "CCSD(T) on a cluster": 1.34, "HSE06-D3(BJ)": 1.15, "rev-vdW-DF2": 1.11, "RPBE": 1.58, "ωB97M-V": 1.32}], "agreement": {"margin": 0.03, "all methods but CCSD(T) on a cluster and RPBE": {"on_each_member's_sign": {"agree": 2, "disagree": 0}, "on_each_pair's_order": {"agree": 0, "disagree": 0, "too_close_to_tell": 1}}, "all methods": {"on_each_member's_sign": {"agree": 2, "disagree": 0}, "on_each_pair's_order": {"agree": 0, "disagree": 0, "too_close_to_tell": 1}}, "HSE06-D3(BJ) against r²SCAN+rVV10": {"on_each_member's_sign": {"agree": 2, "disagree": 0}, "on_each_pair's_order": {"agree": 0, "disagree": 0, "too_close_to_tell": 1}, "mean_difference": -0.115, "mean_absolute_difference_as_percent_of_the_mean_size": 9.2, "mean_absolute_difference_in_changes_between_members_as_percent_of_their_mean_size": null}, "rev-vdW-DF2 against r²SCAN+rVV10": {"on_each_member's_sign": {"agree": 2, "disagree": 0}, "on_each_pair's_order": {"agree": 0, "disagree": 0, "too_close_to_tell": 1}, "mean_difference": -0.15, "mean_absolute_difference_as_percent_of_the_mean_size": 12.0, "mean_absolute_difference_in_changes_between_members_as_percent_of_their_mean_size": null}, "ωB97M-V against r²SCAN+rVV10": {"on_each_member's_sign": {"agree": 2, "disagree": 0}, "on_each_pair's_order": {"agree": 0, "disagree": 0, "too_close_to_tell": 1}, "mean_difference": 0.065, "mean_absolute_difference_as_percent_of_the_mean_size": 5.2, "mean_absolute_difference_in_changes_between_members_as_percent_of_their_mean_size": null}, "CCSD(T) on a cluster against r²SCAN+rVV10": {"on_each_member's_sign": {"agree": 2, "disagree": 0}, "on_each_pair's_order": {"agree": 0, "disagree": 0, "too_close_to_tell": 1}, "mean_difference": 0.075, "mean_absolute_difference_as_percent_of_the_mean_size": 6.0, "mean_absolute_difference_in_changes_between_members_as_percent_of_their_mean_size": null}, "RPBE against r²SCAN+rVV10": {"on_each_member's_sign": {"agree": 2, "disagree": 0}, "on_each_pair's_order": {"agree": 0, "disagree": 0, "too_close_to_tell": 1}, "mean_difference": 0.34, "mean_absolute_difference_as_percent_of_the_mean_size": 27.1, "mean_absolute_difference_in_changes_between_members_as_percent_of_their_mean_size": null}}}, {"quantity": "the adsorption energy, in eV", "methods_and_checks": ["Plane-wave PAW DFT on slabs in the DFT code, with no zero-point terms. A learned potential proposed the structures, r²SCAN+rVV10 converged them, and any other method is a single point on those. This sort of step hasn't been checked against measurements. Where 17 of our saddles' energies from the gas were set against experiments, mostly for small molecules on silicon and metals, r²SCAN+rVV10 was off by 0.38 eV on average (70% of their mean size), and too low in 16. On the same structures the error was 0.30 eV (55%) in rev-vdW-DF2, 0.28 eV (51%) in RPBE. RPBE has no dispersion term, so can put a state that dispersion binds, as it does a large adsorbed molecule, far too high. The methods' agreement is therefore also counted without it. A value “on a cluster” is a hybrid's on the slab, corrected to the named method on a cluster that is cut from it, and so isn't independent of that hybrid's."], "members": [{"member": "at a surface Ge atom", "r²SCAN+rVV10": -0.38, "CCSD(T) on a cluster": -0.51, "HSE06-D3(BJ)": -0.57, "rev-vdW-DF2": -0.33, "RPBE": 0.38, "ωB97M-V": -0.51}, {"member": "at a surface Sn atom next to Ge", "note": "Its own record lists a doubt.", "r²SCAN+rVV10": -0.35, "CCSD(T) on a cluster": -0.46, "HSE06-D3(BJ)": -0.54, "rev-vdW-DF2": -0.31, "RPBE": 0.34, "ωB97M-V": -0.47}], "agreement": {"margin": 0.03, "all methods but CCSD(T) on a cluster and RPBE": {"on_each_member's_sign": {"agree": 2, "disagree": 0}, "on_each_pair's_order": {"agree": 0, "disagree": 0, "too_close_to_tell": 1}}, "all methods": {"on_each_member's_sign": {"agree": 0, "disagree": 2}, "on_each_pair's_order": {"agree": 0, "disagree": 1}}, "HSE06-D3(BJ) against r²SCAN+rVV10": {"on_each_member's_sign": {"agree": 2, "disagree": 0}, "on_each_pair's_order": {"agree": 0, "disagree": 0, "too_close_to_tell": 1}, "mean_difference": -0.19, "mean_absolute_difference_as_percent_of_the_mean_size": 52.1, "mean_absolute_difference_in_changes_between_members_as_percent_of_their_mean_size": 0.0}, "rev-vdW-DF2 against r²SCAN+rVV10": {"on_each_member's_sign": {"agree": 2, "disagree": 0}, "on_each_pair's_order": {"agree": 0, "disagree": 0, "too_close_to_tell": 1}, "mean_difference": 0.045, "mean_absolute_difference_as_percent_of_the_mean_size": 12.3, "mean_absolute_difference_in_changes_between_members_as_percent_of_their_mean_size": 33.3}, "ωB97M-V against r²SCAN+rVV10": {"on_each_member's_sign": {"agree": 2, "disagree": 0}, "on_each_pair's_order": {"agree": 0, "disagree": 0, "too_close_to_tell": 1}, "mean_difference": -0.125, "mean_absolute_difference_as_percent_of_the_mean_size": 34.2, "mean_absolute_difference_in_changes_between_members_as_percent_of_their_mean_size": 33.3}, "CCSD(T) on a cluster against r²SCAN+rVV10": {"on_each_member's_sign": {"agree": 2, "disagree": 0}, "on_each_pair's_order": {"agree": 0, "disagree": 0, "too_close_to_tell": 1}, "mean_difference": -0.12, "mean_absolute_difference_as_percent_of_the_mean_size": 32.9, "mean_absolute_difference_in_changes_between_members_as_percent_of_their_mean_size": 66.7}, "RPBE against r²SCAN+rVV10": {"on_each_member's_sign": {"agree": 0, "disagree": 2}, "on_each_pair's_order": {"agree": 0, "disagree": 0, "too_close_to_tell": 1}, "mean_difference": 0.725, "mean_absolute_difference_as_percent_of_the_mean_size": 198.6, "mean_absolute_difference_in_changes_between_members_as_percent_of_their_mean_size": 233.3}}}, {"quantity": "the reaction energy, in eV", "methods_and_checks": ["Plane-wave PAW DFT on slabs in the DFT code, with no zero-point terms. A learned potential proposed the structures, r²SCAN+rVV10 converged them, and any other method is a single point on those. This sort of step hasn't been checked against measurements. Where 17 of our saddles' energies from the gas were set against experiments, mostly for small molecules on silicon and metals, r²SCAN+rVV10 was off by 0.38 eV on average (70% of their mean size), and too low in 16. On the same structures the error was 0.30 eV (55%) in rev-vdW-DF2, 0.28 eV (51%) in RPBE. RPBE has no dispersion term, so can put a state that dispersion binds, as it does a large adsorbed molecule, far too high. The methods' agreement is therefore also counted without it. A value “on a cluster” is a hybrid's on the slab, corrected to the named method on a cluster that is cut from it, and so isn't independent of that hybrid's."], "members": [{"member": "at a surface Ge atom", "r²SCAN+rVV10": -0.28, "CCSD(T) on a cluster": -0.33, "HSE06-D3(BJ)": -0.39, "rev-vdW-DF2": -0.3, "RPBE": -0.11, "ωB97M-V": -0.3}, {"member": "at a surface Sn atom next to Ge", "note": "Its own record lists a doubt.", "r²SCAN+rVV10": -0.38, "HSE06-D3(BJ)": -0.47, "rev-vdW-DF2": -0.4, "RPBE": -0.27, "ωB97M-V": -0.38}], "agreement": {"margin": 0.03, "all methods but CCSD(T) on a cluster and RPBE": {"on_each_member's_sign": {"agree": 2, "disagree": 0}, "on_each_pair's_order": {"agree": 1, "disagree": 0}}, "all methods": {"on_each_member's_sign": {"agree": 2, "disagree": 0}, "on_each_pair's_order": {"agree": 1, "disagree": 0}}, "HSE06-D3(BJ) against r²SCAN+rVV10": {"on_each_member's_sign": {"agree": 2, "disagree": 0}, "on_each_pair's_order": {"agree": 1, "disagree": 0}, "mean_difference": -0.1, "mean_absolute_difference_as_percent_of_the_mean_size": 30.3, "mean_absolute_difference_in_changes_between_members_as_percent_of_their_mean_size": 20.0}, "rev-vdW-DF2 against r²SCAN+rVV10": {"on_each_member's_sign": {"agree": 2, "disagree": 0}, "on_each_pair's_order": {"agree": 1, "disagree": 0}, "mean_difference": -0.02, "mean_absolute_difference_as_percent_of_the_mean_size": 6.1, "mean_absolute_difference_in_changes_between_members_as_percent_of_their_mean_size": 0.0}, "ωB97M-V against r²SCAN+rVV10": {"on_each_member's_sign": {"agree": 2, "disagree": 0}, "on_each_pair's_order": {"agree": 1, "disagree": 0}, "mean_difference": -0.01, "mean_absolute_difference_as_percent_of_the_mean_size": 3.0, "mean_absolute_difference_in_changes_between_members_as_percent_of_their_mean_size": 20.0}, "RPBE against r²SCAN+rVV10": {"on_each_member's_sign": {"agree": 2, "disagree": 0}, "on_each_pair's_order": {"agree": 1, "disagree": 0}, "mean_difference": 0.14, "mean_absolute_difference_as_percent_of_the_mean_size": 42.4, "mean_absolute_difference_in_changes_between_members_as_percent_of_their_mean_size": 60.0}}}]}